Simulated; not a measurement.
{"series": "Quadrupole couplings: perfect cells of amorphous In–Ga–Zn oxides with In:Ga = 1:1", "what_changes": "Zn's share of the cations, and the rate of cooling where the members' names differ in it", "about": "These values are gathered from the members' own records, and the series may have further members that aren't given here. A pair of members is compared in the methods that have both. The methods disagree on it if two put it in opposite orders, each by more than any stated margin, and it's otherwise too close to tell if one is within that margin. Signs are counted likewise. A percentage is null where the mean size is within the margin. Agreement between methods doesn't show that they're right.", "quantities": [{"quantity": "the mean over a film of the mean size of ¹¹⁵In's C_Q over a cell's atoms, in MHz", "methods_and_checks": ["Plane-wave PAW DFT in VASP 6.6.1, with the potentials In_d, Ga_d_GW, Zn, O and H, at 450 eV, in a periodic amorphous cell of about 72 metal atoms, made self-consistent at the one k-point (¼, ¼, ¼). Each run begins with a rough one in PBEsol, which in a charged cell gives a BRMIX warning, as it starts from neutral atoms. Every run is a single point at a structure that r²SCAN relaxed in our DFT code, in a cell that a learned potential had quenched. r²SCAN and LAK are meta-GGAs, and HSE06 is a screened hybrid. A quadrupole coupling, as NMR sees it, is C_Q = eQV_zz/h, where V_zz is the largest principal value in size of the electric field gradient at the nucleus, with the atoms at rest and no spin. η is that tensor's asymmetry, from 0 to 1, and near 1 the sign of C_Q means little. Q is 2.85783 for ²H, −25.58 for ¹⁷O, 772 for ¹¹⁵In, 107 for ⁷¹Ga and 122 for ⁶⁷Zn, in mb (Pyykkö, Mol. Phys. 116, 1328, 2018), the last good to 8%. The cores are frozen, so their polarisation is left out. Semicore r²SCAN frees the s and p shells under the metals' d shells, with their _sv_GW potentials at 520 eV. In, Ga and Zn count as bonded to O within 2.65, 2.35 and 2.5 Å, and to H within 2.45, 2.2 and 2.25, and H to O within 1.3. Against PySCF's r²SCAN with all electrons in 11 small molecules, the gradients at In, Ga and Zn were on average 10 to 12% too small with the usual potentials, and 2 to 4% with semicore ones, which free the next s and p shells. With either they were about 4% too small at O, and 3% too large at H. In four cells of amorphous InGaZnO₄, semicore potentials raised In's by 10%, Ga's by 9% and Zn's by 4%. No value here is corrected for that. In five defects' cells with the usual potentials, a cutoff of 600 eV or four k-points moved an element's in r²SCAN by under 1% on average. No larger cell was tried, and no second code has repeated a film. Against seven measured couplings of Zn, Ga and O in crystalline oxides and hydroxides, r²SCAN's median miss was 20%, which misses our bar of 15%, LAK's 20% and HSE06's 18%. r²SCAN's were 20 to 26% too small at three Ga, 43% at the one Zn, and up to 17% too large at three O. With semicore potentials, which we tried afterwards, its median miss was 18%. We found none at In or H, or in a film. The methods share their atoms, so they can agree on a difference that is only the sample's scatter."], "members": [{"member": "In:Ga:Zn = 1:1:0, cooled at 10 K/ps", "note": "Over 8 values, with a standard error of about 4.", "r²SCAN": 215.0, "LAK": 213.0, "HSE06": 226.0, "semicore r²SCAN": 233.0}, {"member": "In:Ga:Zn = 2:2:1, cooled at 10 K/ps", "note": "Over 8 values, with a standard error of about 5.", "r²SCAN": 208.0, "LAK": 206.0, "HSE06": 220.0, "semicore r²SCAN": 227.0}, {"member": "In:Ga:Zn = 1:1:1, cooled at 10 K/ps", "note": "Over 8 values, with a standard error of about 5.", "r²SCAN": 200.0, "LAK": 198.0, "HSE06": 211.0, "semicore r²SCAN": 218.0}, {"member": "In:Ga:Zn = 1:1:2, cooled at 30 K/ps", "note": "Over 8 values, with a standard error of about 3.", "r²SCAN": 208.0, "LAK": 206.0, "HSE06": 219.0, "semicore r²SCAN": 227.0}, {"member": "In:Ga:Zn = 1:1:4, cooled at 10 K/ps", "note": "Over 6 values, with a standard error of about 9.", "r²SCAN": 201.0, "LAK": 199.0, "HSE06": 213.0, "semicore r²SCAN": 221.0}], "agreement": {"margin": 13.0, "all methods": {"on_each_member's_sign": {"agree": 5, "disagree": 0}, "on_each_pair's_order": {"agree": 1, "disagree": 0, "too_close_to_tell": 9}}, "LAK against r²SCAN": {"on_each_member's_sign": {"agree": 5, "disagree": 0}, "on_each_pair's_order": {"agree": 2, "disagree": 0, "too_close_to_tell": 8}, "mean_difference": -2.0, "mean_absolute_difference_as_percent_of_the_mean_size": 1.0, "mean_absolute_difference_in_changes_between_members_as_percent_of_their_mean_size": null}, "HSE06 against r²SCAN": {"on_each_member's_sign": {"agree": 5, "disagree": 0}, "on_each_pair's_order": {"agree": 1, "disagree": 0, "too_close_to_tell": 9}, "mean_difference": 11.4, "mean_absolute_difference_as_percent_of_the_mean_size": 5.5, "mean_absolute_difference_in_changes_between_members_as_percent_of_their_mean_size": null}, "semicore r²SCAN against r²SCAN": {"on_each_member's_sign": {"agree": 5, "disagree": 0}, "on_each_pair's_order": {"agree": 1, "disagree": 0, "too_close_to_tell": 9}, "mean_difference": 18.8, "mean_absolute_difference_as_percent_of_the_mean_size": 9.1, "mean_absolute_difference_in_changes_between_members_as_percent_of_their_mean_size": null}}}, {"quantity": "the mean over a film of the mean size of ¹⁷O's C_Q over a cell's atoms, in MHz", "methods_and_checks": ["Plane-wave PAW DFT in VASP 6.6.1, with the potentials In_d, Ga_d_GW, Zn, O and H, at 450 eV, in a periodic amorphous cell of about 72 metal atoms, made self-consistent at the one k-point (¼, ¼, ¼). Each run begins with a rough one in PBEsol, which in a charged cell gives a BRMIX warning, as it starts from neutral atoms. Every run is a single point at a structure that r²SCAN relaxed in our DFT code, in a cell that a learned potential had quenched. r²SCAN and LAK are meta-GGAs, and HSE06 is a screened hybrid. A quadrupole coupling, as NMR sees it, is C_Q = eQV_zz/h, where V_zz is the largest principal value in size of the electric field gradient at the nucleus, with the atoms at rest and no spin. η is that tensor's asymmetry, from 0 to 1, and near 1 the sign of C_Q means little. Q is 2.85783 for ²H, −25.58 for ¹⁷O, 772 for ¹¹⁵In, 107 for ⁷¹Ga and 122 for ⁶⁷Zn, in mb (Pyykkö, Mol. Phys. 116, 1328, 2018), the last good to 8%. The cores are frozen, so their polarisation is left out. Semicore r²SCAN frees the s and p shells under the metals' d shells, with their _sv_GW potentials at 520 eV. In, Ga and Zn count as bonded to O within 2.65, 2.35 and 2.5 Å, and to H within 2.45, 2.2 and 2.25, and H to O within 1.3. Against PySCF's r²SCAN with all electrons in 11 small molecules, the gradients at In, Ga and Zn were on average 10 to 12% too small with the usual potentials, and 2 to 4% with semicore ones, which free the next s and p shells. With either they were about 4% too small at O, and 3% too large at H. In four cells of amorphous InGaZnO₄, semicore potentials raised In's by 10%, Ga's by 9% and Zn's by 4%. No value here is corrected for that. In five defects' cells with the usual potentials, a cutoff of 600 eV or four k-points moved an element's in r²SCAN by under 1% on average. No larger cell was tried, and no second code has repeated a film. Against seven measured couplings of Zn, Ga and O in crystalline oxides and hydroxides, r²SCAN's median miss was 20%, which misses our bar of 15%, LAK's 20% and HSE06's 18%. r²SCAN's were 20 to 26% too small at three Ga, 43% at the one Zn, and up to 17% too large at three O. With semicore potentials, which we tried afterwards, its median miss was 18%. We found none at In or H, or in a film. The methods share their atoms, so they can agree on a difference that is only the sample's scatter."], "members": [{"member": "In:Ga:Zn = 1:1:0, cooled at 10 K/ps", "note": "Over 8 values, with a standard error of about 0.06.", "r²SCAN": 4.19, "LAK": 3.92, "HSE06": 4.37, "semicore r²SCAN": 4.19}, {"member": "In:Ga:Zn = 2:2:1, cooled at 10 K/ps", "note": "Over 8 values, with a standard error of about 0.05.", "r²SCAN": 3.97, "LAK": 3.71, "HSE06": 4.13, "semicore r²SCAN": 3.97}, {"member": "In:Ga:Zn = 1:1:1, cooled at 10 K/ps", "note": "Over 8 values, with a standard error of about 0.06.", "r²SCAN": 3.62, "LAK": 3.39, "HSE06": 3.77, "semicore r²SCAN": 3.62}, {"member": "In:Ga:Zn = 1:1:2, cooled at 30 K/ps", "note": "Over 8 values, with a standard error of about 0.04.", "r²SCAN": 3.51, "LAK": 3.28, "HSE06": 3.66, "semicore r²SCAN": 3.51}, {"member": "In:Ga:Zn = 1:1:4, cooled at 10 K/ps", "note": "Over 6 values, with a standard error of about 0.03.", "r²SCAN": 3.07, "LAK": 2.9, "HSE06": 3.2, "semicore r²SCAN": 3.07}], "agreement": {"margin": 0.09, "all methods": {"on_each_member's_sign": {"agree": 5, "disagree": 0}, "on_each_pair's_order": {"agree": 10, "disagree": 0}}, "LAK against r²SCAN": {"on_each_member's_sign": {"agree": 5, "disagree": 0}, "on_each_pair's_order": {"agree": 10, "disagree": 0}, "mean_difference": -0.232, "mean_absolute_difference_as_percent_of_the_mean_size": 6.3, "mean_absolute_difference_in_changes_between_members_as_percent_of_their_mean_size": 8.5}, "HSE06 against r²SCAN": {"on_each_member's_sign": {"agree": 5, "disagree": 0}, "on_each_pair's_order": {"agree": 10, "disagree": 0}, "mean_difference": 0.154, "mean_absolute_difference_as_percent_of_the_mean_size": 4.2, "mean_absolute_difference_in_changes_between_members_as_percent_of_their_mean_size": 4.1}, "semicore r²SCAN against r²SCAN": {"on_each_member's_sign": {"agree": 5, "disagree": 0}, "on_each_pair's_order": {"agree": 10, "disagree": 0}, "mean_difference": 0.0, "mean_absolute_difference_as_percent_of_the_mean_size": 0.0, "mean_absolute_difference_in_changes_between_members_as_percent_of_their_mean_size": 0.0}}}, {"quantity": "the mean over a film of the mean size of ⁷¹Ga's C_Q over a cell's atoms, in MHz", "methods_and_checks": ["Plane-wave PAW DFT in VASP 6.6.1, with the potentials In_d, Ga_d_GW, Zn, O and H, at 450 eV, in a periodic amorphous cell of about 72 metal atoms, made self-consistent at the one k-point (¼, ¼, ¼). Each run begins with a rough one in PBEsol, which in a charged cell gives a BRMIX warning, as it starts from neutral atoms. Every run is a single point at a structure that r²SCAN relaxed in our DFT code, in a cell that a learned potential had quenched. r²SCAN and LAK are meta-GGAs, and HSE06 is a screened hybrid. A quadrupole coupling, as NMR sees it, is C_Q = eQV_zz/h, where V_zz is the largest principal value in size of the electric field gradient at the nucleus, with the atoms at rest and no spin. η is that tensor's asymmetry, from 0 to 1, and near 1 the sign of C_Q means little. Q is 2.85783 for ²H, −25.58 for ¹⁷O, 772 for ¹¹⁵In, 107 for ⁷¹Ga and 122 for ⁶⁷Zn, in mb (Pyykkö, Mol. Phys. 116, 1328, 2018), the last good to 8%. The cores are frozen, so their polarisation is left out. Semicore r²SCAN frees the s and p shells under the metals' d shells, with their _sv_GW potentials at 520 eV. In, Ga and Zn count as bonded to O within 2.65, 2.35 and 2.5 Å, and to H within 2.45, 2.2 and 2.25, and H to O within 1.3. Against PySCF's r²SCAN with all electrons in 11 small molecules, the gradients at In, Ga and Zn were on average 10 to 12% too small with the usual potentials, and 2 to 4% with semicore ones, which free the next s and p shells. With either they were about 4% too small at O, and 3% too large at H. In four cells of amorphous InGaZnO₄, semicore potentials raised In's by 10%, Ga's by 9% and Zn's by 4%. No value here is corrected for that. In five defects' cells with the usual potentials, a cutoff of 600 eV or four k-points moved an element's in r²SCAN by under 1% on average. No larger cell was tried, and no second code has repeated a film. Against seven measured couplings of Zn, Ga and O in crystalline oxides and hydroxides, r²SCAN's median miss was 20%, which misses our bar of 15%, LAK's 20% and HSE06's 18%. r²SCAN's were 20 to 26% too small at three Ga, 43% at the one Zn, and up to 17% too large at three O. With semicore potentials, which we tried afterwards, its median miss was 18%. We found none at In or H, or in a film. The methods share their atoms, so they can agree on a difference that is only the sample's scatter."], "members": [{"member": "In:Ga:Zn = 1:1:0, cooled at 10 K/ps", "note": "Over 8 values, with a standard error of about 0.3.", "r²SCAN": 16.6, "LAK": 16.7, "HSE06": 17.2, "semicore r²SCAN": 18.0}, {"member": "In:Ga:Zn = 2:2:1, cooled at 10 K/ps", "note": "Over 8 values, with a standard error of about 0.2.", "r²SCAN": 16.1, "LAK": 16.2, "HSE06": 16.7, "semicore r²SCAN": 17.5}, {"member": "In:Ga:Zn = 1:1:1, cooled at 10 K/ps", "note": "Over 8 values, with a standard error of about 0.4.", "r²SCAN": 16.1, "LAK": 16.2, "HSE06": 16.8, "semicore r²SCAN": 17.6}, {"member": "In:Ga:Zn = 1:1:2, cooled at 30 K/ps", "note": "Over 8 values, with a standard error of about 0.5.", "r²SCAN": 15.4, "LAK": 15.4, "HSE06": 16.0, "semicore r²SCAN": 16.8}, {"member": "In:Ga:Zn = 1:1:4, cooled at 10 K/ps", "note": "Over 6 values, with a standard error of about 0.6.", "r²SCAN": 14.4, "LAK": 14.5, "HSE06": 15.1, "semicore r²SCAN": 15.9}], "agreement": {"margin": 0.8, "all methods": {"on_each_member's_sign": {"agree": 5, "disagree": 0}, "on_each_pair's_order": {"agree": 5, "disagree": 0, "too_close_to_tell": 5}}, "LAK against r²SCAN": {"on_each_member's_sign": {"agree": 5, "disagree": 0}, "on_each_pair's_order": {"agree": 5, "disagree": 0, "too_close_to_tell": 5}, "mean_difference": 0.08, "mean_absolute_difference_as_percent_of_the_mean_size": 0.5, "mean_absolute_difference_in_changes_between_members_as_percent_of_their_mean_size": 3.9}, "HSE06 against r²SCAN": {"on_each_member's_sign": {"agree": 5, "disagree": 0}, "on_each_pair's_order": {"agree": 5, "disagree": 0, "too_close_to_tell": 5}, "mean_difference": 0.64, "mean_absolute_difference_as_percent_of_the_mean_size": 4.1, "mean_absolute_difference_in_changes_between_members_as_percent_of_their_mean_size": 5.9}, "semicore r²SCAN against r²SCAN": {"on_each_member's_sign": {"agree": 5, "disagree": 0}, "on_each_pair's_order": {"agree": 5, "disagree": 0, "too_close_to_tell": 5}, "mean_difference": 1.44, "mean_absolute_difference_as_percent_of_the_mean_size": 9.2, "mean_absolute_difference_in_changes_between_members_as_percent_of_their_mean_size": 5.9}}}, {"quantity": "the mean over a film of the mean size of ⁶⁷Zn's C_Q over a cell's atoms, in MHz", "methods_and_checks": ["Plane-wave PAW DFT in VASP 6.6.1, with the potentials In_d, Ga_d_GW, Zn, O and H, at 450 eV, in a periodic amorphous cell of about 72 metal atoms, made self-consistent at the one k-point (¼, ¼, ¼). Each run begins with a rough one in PBEsol, which in a charged cell gives a BRMIX warning, as it starts from neutral atoms. Every run is a single point at a structure that r²SCAN relaxed in our DFT code, in a cell that a learned potential had quenched. r²SCAN and LAK are meta-GGAs, and HSE06 is a screened hybrid. A quadrupole coupling, as NMR sees it, is C_Q = eQV_zz/h, where V_zz is the largest principal value in size of the electric field gradient at the nucleus, with the atoms at rest and no spin. η is that tensor's asymmetry, from 0 to 1, and near 1 the sign of C_Q means little. Q is 2.85783 for ²H, −25.58 for ¹⁷O, 772 for ¹¹⁵In, 107 for ⁷¹Ga and 122 for ⁶⁷Zn, in mb (Pyykkö, Mol. Phys. 116, 1328, 2018), the last good to 8%. The cores are frozen, so their polarisation is left out. Semicore r²SCAN frees the s and p shells under the metals' d shells, with their _sv_GW potentials at 520 eV. In, Ga and Zn count as bonded to O within 2.65, 2.35 and 2.5 Å, and to H within 2.45, 2.2 and 2.25, and H to O within 1.3. Against PySCF's r²SCAN with all electrons in 11 small molecules, the gradients at In, Ga and Zn were on average 10 to 12% too small with the usual potentials, and 2 to 4% with semicore ones, which free the next s and p shells. With either they were about 4% too small at O, and 3% too large at H. In four cells of amorphous InGaZnO₄, semicore potentials raised In's by 10%, Ga's by 9% and Zn's by 4%. No value here is corrected for that. In five defects' cells with the usual potentials, a cutoff of 600 eV or four k-points moved an element's in r²SCAN by under 1% on average. No larger cell was tried, and no second code has repeated a film. Against seven measured couplings of Zn, Ga and O in crystalline oxides and hydroxides, r²SCAN's median miss was 20%, which misses our bar of 15%, LAK's 20% and HSE06's 18%. r²SCAN's were 20 to 26% too small at three Ga, 43% at the one Zn, and up to 17% too large at three O. With semicore potentials, which we tried afterwards, its median miss was 18%. We found none at In or H, or in a film. The methods share their atoms, so they can agree on a difference that is only the sample's scatter."], "members": [{"member": "In:Ga:Zn = 2:2:1, cooled at 10 K/ps", "note": "Over 8 values, with a standard error of about 0.8.", "r²SCAN": 20.3, "LAK": 20.6, "HSE06": 20.9, "semicore r²SCAN": 21.1}, {"member": "In:Ga:Zn = 1:1:1, cooled at 10 K/ps", "note": "Over 8 values, with a standard error of about 0.5.", "r²SCAN": 22.2, "LAK": 22.6, "HSE06": 22.7, "semicore r²SCAN": 22.9}, {"member": "In:Ga:Zn = 1:1:2, cooled at 30 K/ps", "note": "Over 8 values, with a standard error of about 0.5.", "r²SCAN": 22.4, "LAK": 22.8, "HSE06": 23.0, "semicore r²SCAN": 23.2}, {"member": "In:Ga:Zn = 1:1:4, cooled at 10 K/ps", "note": "Over 6 values, with a standard error of about 0.7.", "r²SCAN": 20.1, "LAK": 20.4, "HSE06": 20.6, "semicore r²SCAN": 20.9}], "agreement": {"margin": 1.2, "all methods": {"on_each_member's_sign": {"agree": 4, "disagree": 0}, "on_each_pair's_order": {"agree": 4, "disagree": 0, "too_close_to_tell": 2}}, "LAK against r²SCAN": {"on_each_member's_sign": {"agree": 4, "disagree": 0}, "on_each_pair's_order": {"agree": 4, "disagree": 0, "too_close_to_tell": 2}, "mean_difference": 0.35, "mean_absolute_difference_as_percent_of_the_mean_size": 1.6, "mean_absolute_difference_in_changes_between_members_as_percent_of_their_mean_size": 4.5}, "HSE06 against r²SCAN": {"on_each_member's_sign": {"agree": 4, "disagree": 0}, "on_each_pair's_order": {"agree": 4, "disagree": 0, "too_close_to_tell": 2}, "mean_difference": 0.55, "mean_absolute_difference_as_percent_of_the_mean_size": 2.6, "mean_absolute_difference_in_changes_between_members_as_percent_of_their_mean_size": 4.5}, "semicore r²SCAN against r²SCAN": {"on_each_member's_sign": {"agree": 4, "disagree": 0}, "on_each_pair's_order": {"agree": 4, "disagree": 0, "too_close_to_tell": 2}, "mean_difference": 0.775, "mean_absolute_difference_as_percent_of_the_mean_size": 3.6, "mean_absolute_difference_in_changes_between_members_as_percent_of_their_mean_size": 3.4}}}]}